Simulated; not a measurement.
{"formula": "Ba9Zn4N", "space_group": "I4/m", "property": "electric field gradients and quadrupole couplings", "method": {"name": "r²SCAN", "program": "dft", "known_error": "In our tests on 74 crystals, 83 quadrupole couplings of various elements lay typically 10% from the measured ones, and within 25% four times in five, though small ones can be far off."}, "notes": ["The gradients are for atoms at rest. Vzz is the tensor's principal value of largest size. A coupling is the size of eQVzz/h, for the isotope's tabulated quadrupole moment Q (Stone, IAEA, INDC(NDS)-0833, 2021). A site's number counts its element's sites in the structure's order."], "caution": "Some of these results are doubtful; see the notes after them.", "structure": {"cell": {"a": 13.768, "c": 5.764}, "sites": [["Ba", "2a", 0, 0, 0], ["Ba", "8h", 0.1057, 0.3647, 0], ["Ba", "8h", 0.3355, 0.6041, 0], ["Zn", "8h", 0.1091, 0.757, 0], ["N", "2b", 0, 0, 0.5]], "relaxed_in": "r²SCAN", "starting_structure": "a calculated one, made by putting other elements into a structure from the Materials Project or the Crystallography Open Database and relaxing it with the learned potential PET-OMat"}, "values": {"sites": {"Ba1": {"Vzz_1e21_V_per_m2": -22.0, "asymmetry": 0.0, "isotope": "137Ba", "quadrupole_coupling_size_MHz": 126, "highest_NQR_line_MHz": 62.8}, "Ba2": {"Vzz_1e21_V_per_m2": -3.27, "asymmetry": 0.66, "isotope": "137Ba", "quadrupole_coupling_size_MHz": 18.6, "highest_NQR_line_MHz": 9.97}, "Ba3": {"Vzz_1e21_V_per_m2": -16.6, "asymmetry": 0.09, "isotope": "137Ba", "quadrupole_coupling_size_MHz": 94.8, "highest_NQR_line_MHz": 47.4}, "Zn": {"Vzz_1e21_V_per_m2": 1.09, "asymmetry": 0.95, "isotope": "67Zn", "quadrupole_coupling_size_MHz": 3.21, "highest_NQR_line_MHz": 0.857}, "N": {"Vzz_1e21_V_per_m2": 0.89, "asymmetry": 0.0, "Vzz_axis": "along c (towards a neighbouring Ba)", "isotope": "14N", "quadrupole_coupling_size_MHz": 0.439, "highest_NQR_line_MHz": 0.329}}}, "ground_state": {"method": "r²SCAN", "program": "dft", "energy_above_hull_meV_per_atom": 46, "magnetic_order": "none"}, "notes_on_the_results": {"notes": ["By Löwdin's projections, N's p orbital along the axis of Vzz holds 1.38 electrons, and the two across it 1.39 each on average. These counts move charge from anions to cations, so they compare only between sites with like neighbours, and to about 0.03 electron. In our tests an imbalance of under 0.2 electron followed the gradient poorly.", "At Ba1, Ba2, Ba3 and Zn, a coarser mesh of k-points may change the gradient by up to a quarter, or by 0.04 × 10²¹ V/m² where it is small.", "Where the asymmetry is near 1, Vzz's sign and axis say little."]}, "run_times": {"this_property": ["r²SCAN single point with electric field gradients, 2 runs (14 atoms): 13 s (160 k-points) and 16 s (375 k-points) on 16 vCPUs (AMD EPYC).", "r²SCAN single point (14 atoms, 160 k-points): 19 s on 16 vCPUs (AMD EPYC).", "Together these used 13 vCPU-minutes."]}}